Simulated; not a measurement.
{"formula": "Sr2Pt3InSn4", "space_group": "P-4m2", "property": "orbital make-up of the electronic states", "method": {"name": "r²SCAN, with Löwdin's projections of the states", "program": "our DFT code", "known_error": "In our tests on 61 crystals, our DFT code and VASP agreed within 0.05 eV on a centre and 1 point on a share nine times in ten, but another choice of orbitals often changes a share by 10 to 60% of itself, and typically moves a centre by 0.1 eV, or by 0.3 for an early metal's d and 0.7 for a metal's p."}, "notes": ["Our DFT code projects the states on free atoms' orbitals, made orthogonal by Löwdin's method, and our own script averages over energy, so counts and shares are approximate.", "A shell's centre is the mean energy of the middle 80% of its filled states, over all its element's atoms, and its marks are the means around their 10% and 90% points. Its count includes its share of the bonds, so a formally empty shell has one too.", "Energies are from the Fermi level, and states are counted down to −12 eV, or −17 for In 5s, In 5p, Sn 5s and Sn 5p. A shell may have gaps between its marks, so its centre is a mean and needn't be a level. Weight in a distant band can pull a mark far out, and the centre too.", "Densities of states are of both spins, and are converged to about 5%, except beside narrow peaks and in dips. Those at the Fermi level are averaged over about 0.1 eV, so beside a steep edge they take in its tail.", "The rest of the states lies in shells that aren't named, such as most elements' outer s, or in no orbital, as between the atoms. Most metals' empty p shells aren't projected on, so their neighbours' counts and shares take in part of that weight.", "The empty d shell of Sr is projected on for the shares, and not for the counts.", "The d shell of Sr is wide enough to take in part of the neighbours' states, so its weight at the Fermi level can be too high.", "These states are calculated without spin–orbit coupling, which would split In 5p, Pt 5d and Sn 5p."], "structure": {"cell": {"a": 4.608, "c": 11.338}, "sites": [["Sr", "2g", 0, 0.5, 0.2542], ["Pt", "1a", 0, 0, 0], ["Pt", "2g", 0, 0.5, 0.6221], ["In", "1b", 0.5, 0.5, 0], ["Sn", "1c", 0.5, 0.5, 0.5], ["Sn", "1d", 0, 0, 0.5], ["Sn", "2g", 0, 0.5, 0.8544]], "relaxed_in": "r²SCAN", "starting_structure": "a calculated one from the Alexandria database"}, "values": {"filled_shells": {"Pt 5d": {"electrons_per_atom": 9.2, "centre_eV": -3.34, "lower_mark_eV": -4.9, "upper_mark_eV": -1.7}, "In 5s": {"electrons_per_atom": 1.1, "centre_eV": -6.33, "lower_mark_eV": -9.6, "upper_mark_eV": -1.8}, "In 5p": {"electrons_per_atom": 2.2, "centre_eV": -3.84, "lower_mark_eV": -8.4, "upper_mark_eV": -0.8}, "Sn 5s": {"electrons_per_atom": 1.4, "centre_eV": -7.74, "lower_mark_eV": -10.0, "upper_mark_eV": -2.3}, "Sn 5p": {"electrons_per_atom": 2.9, "centre_eV": -3.19, "lower_mark_eV": -6.5, "upper_mark_eV": -0.5}}, "states_at_the_fermi_level_per_eV_per_atom": 0.38, "mean_states_per_eV_per_atom_in_ranges_from_the_fermi_level": {"−1.5 to 0 eV": 0.49, "−0.3 to 0 eV": 0.41, "0 to 0.3 eV": 0.36, "0 to 1.5 eV": 0.32}, "shares_at_the_fermi_level_percent": {"Sn 5p": 42, "Pt 5d": 19, "Sr 4d": 18, "In 5p": 5, "Sn 5s": 5, "In 5s": 2, "the rest": 10}, "states_at_the_fermi_level_per_eV_per_atom_of_its_element": {"Sr 4d": 0.34, "Pt 5d": 0.24, "In 5s": 0.064, "In 5p": 0.19, "Sn 5s": 0.046, "Sn 5p": 0.39}}, "ground_state": {"method": "r²SCAN", "program": "our DFT code", "energy_above_hull_meV_per_atom": 46, "magnetic_order": "none"}, "notes_on_the_results": {"notes": ["Within 1.5 eV of the Fermi level the density of states, per eV and atom and averaged over about 0.1 eV, is highest (0.55) at −0.75 eV. Within 1.5 eV of the Fermi level it is lowest (0.26) at +0.95 eV."]}, "run_times": {"this_property": ["Our DFT code, r²SCAN single point with density of states, 2 runs (10 atoms, 192 k-points, 1,176-point k-mesh for the density of states): 35 to 43 s each on 16 vCPUs (AMD EPYC).", "Of these, the runs added for the analysis of the shells (methods run: r²SCAN) used 9.3 vCPU-minutes.", "Of these, the runs added for the analysis of the Fermi level (methods run: r²SCAN) used 11 vCPU-minutes.", "A calculation may also rest on runs that weren't added for it."]}}